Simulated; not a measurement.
{"formula": "C12H20Cl2N2O2Pd", "space_group": "P2_1", "property": "relaxed structure and formation energy", "method": {"name": "r²SCAN+rVV10", "program": "dft", "known_error": "On molecular and organic crystals with hydrogen in our tests, none with a Hubbard U, it put 14 formation energies 0.1 eV per atom below their measured enthalpies, and made volumes 5% too small, on average. Its competing phases and elements may have used any of our builds. Put on one zero, their energies agreed within 0.13 meV per atom in nine of ten, but about one magnetic run in fifty ended in another state."}, "notes": ["The hull is built from a list of measured and predicted phases of these elements, in the same method. Most of those were relaxed by a learned potential and then loosely by DFT, which in a few left the potential's cell as it was.", "In our tests the cohesive energies of 22 transition metals missed by 0.4 eV per atom on average, and a compound carries its elements' errors in proportion.", "The formation energy leaves out zero-point energy, which matters with so much hydrogen.", "The cohesive energy is relative to free atoms, and not to free molecules.", "An organic compound can lie far above the hull and still keep, since its bonds change only over high barriers.", "The groups are judged by their atoms' distances, and leave out bonds to metals.", "A label such as N1 counts that element's sites, in the structure's order.", "The formation energy is relative to N₂ molecules, H₂ molecules, fcc Pd (ferromagnetic in r²SCAN+rVV10, unlike the real metal; the moments lower that metal by about 10 meV per Pd atom), graphite, O₂ molecules and Cl₂ molecules.", "Our list of phases has no other structure of this formula, so none was compared.", "In a crystal of molecules, the gap in r²SCAN+rVV10 was typically 35 to 45% narrower than by G₀W₀ in our tests."], "values": {"formation_energy_eV_per_atom": -0.25, "energy_above_hull_meV_per_atom": 197, "cohesive_energy_eV_per_atom": 4.39, "band_gap_eV": 2.53, "gap_is_direct": true, "least_direct_gap_eV": 2.53, "density_g_per_cm3": 1.78, "volume_Å3_per_atom": 9.6, "magnetic_order": "none", "covalent_groups_of_non_metals_per_formula_unit": {"C12H20N2O2": 1}, "dimensions_of_bonding": 0, "is_polar": true, "nearest_neighbours_Å": {"H–C": 1.09, "N–C": 1.29, "C–O": 1.31, "N–Pd": 2.01, "Pd–Cl": 2.29}, "neighbours": {"N1 and N2": "2 C (1 at 1.29 and 1 at 1.47 Å) (108 to 109° apart) and 1 Pd at 2.01 to 2.02 Å", "H1, H2, H3, H4, H5, H6, H7, H8, H9, H10, H11, H12, H13, H14, H15, H16, H17, H18, H19 and H20": "1 C at 1.09 to 1.10 Å", "Pd": "2 N at 2.01 and 2.02 Å (79° apart) and 2 Cl at 2.29 and 2.30 Å [PdN₂Cl₂ square, angles 79 to 96°]", "C1 and C6": "1 N at 1.29 Å, 1 O at 1.31 to 1.32 Å and 1 C at 1.46 Å", "C2 and C10": "1 H at 1.09 Å and 3 C at 1.52 to 1.54 Å", "C3 and C12": "1 H at 1.09 Å, 1 N at 1.47 Å and 2 C at 1.54 to 1.55 Å", "C4, C5, C7 and C11": "3 H at 1.09 to 1.10 Å and 1 C at 1.52 Å", "C8 and C9": "2 H at 1.09 Å (110 to 111° apart), 1 O at 1.48 Å and 1 C at 1.54 to 1.55 Å (O–C–C 105°)", "O1 and O2": "2 C (1 at 1.31 to 1.32 and 1 at 1.48 Å) (104 to 105° apart)", "Cl1 and Cl2": "1 Pd at 2.29 to 2.30 Å"}, "lowest_mixture_of_other_formulas": [{"formula": "NH4Cl", "space_group": "P-43m", "share_of_atoms": 0.308, "formation_energy_eV_per_atom": -0.706, "structure_is_from": "the Materials Project"}, {"formula": "CH4", "space_group": "I-43m", "share_of_atoms": 0.256, "formation_energy_eV_per_atom": -0.258, "structure_is_from": "the Materials Project"}, {"formula": "C", "share_of_atoms": 0.256}, {"formula": "H2O", "space_group": "R-3", "share_of_atoms": 0.154, "formation_energy_eV_per_atom": -1.067, "structure_is_from": "the Materials Project"}, {"formula": "Pd", "share_of_atoms": 0.026}], "energy_above_that_mixture_meV_per_atom": 197}, "structure": {"cell": {"a": 6.201, "b": 12.662, "c": 9.881, "beta": 105.25}, "sites": [["N", "2a", 0.0354, -0.0016, 0.1156], ["N", "2a", 0.2955, 0.0325, 0.3605], ["H", "2a", 0.0112, 0.747, 0.0381], ["H", "2a", 0.0476, 0.2971, 0.2845], ["H", "2a", 0.0391, 0.1746, 0.477], ["H", "2a", 0.1449, 0.9357, 0.8836], ["H", "2a", 0.1591, 0.1774, 0.6615], ["H", "2a", 0.1823, 0.5257, 0.0823], ["H", "2a", 0.207, 0.4144, 0.2985], ["H", "2a", 0.1671, 0.29, 0.5598], ["H", "2a", 0.2161, 0.7441, 0.9439], ["H", "2a", 0.2551, 0.8255, 0.0925], ["H", "2a", 0.2792, 0.3016, 0.2128], ["H", "2a", 0.2488, 0.0112, 0.6741], ["H", "2a", 0.2415, 0.6859, 0.3535], ["H", "2a", 0.3252, 0.32, 0.9948], ["H", "2a", 0.3795, 0.9016, 0.613], ["H", "2a", 0.4516, 0.4465, 0.9845], ["H", "2a", 0.4095, 0.5297, 0.4779], ["H", "2a", 0.4137, 0.7876, 0.3159], ["H", "2a", 0.4151, 0.6628, 0.239], ["H", "2a", 0.4296, 0.211, 0.4471], ["Pd", "2a", 0.3301, 0.0766, 0.1718], ["C", "2a", 0.0301, 0.4598, 0.7811], ["C", "2a", 0.0159, 0.886, 0.9081], ["C", "2a", 0.1131, 0.4582, 1.0157], ["C", "2a", 0.1301, 0.7955, 1.0012], ["C", "2a", 0.1393, 0.3478, 0.2296], ["C", "2a", 0.1153, 0.9811, 0.3581], ["C", "2a", 0.179, 0.2042, 0.5603], ["C", "2a", 0.2961, 0.4021, 0.9623], ["C", "2a", 0.2932, 0.9767, 0.5842], ["C", "2a", 0.4048, 0.1712, 0.54], ["C", "2a", 0.4043, 0.7029, 0.335], ["C", "2a", 0.4161, 0.0527, 0.5075], ["O", "2a", 0.0817, 0.9506, 0.4784], ["O", "2a", 0.2093, 0.4004, 0.8074], ["Cl", "2a", 0.3307, 0.6552, 0.7333], ["Cl", "2a", 0.3363, 0.1207, 0.9471]], "relaxed_in": "r²SCAN+rVV10", "before_relaxation": {"source": "a measured one from the Crystallography Open Database", "space_group": "P2_1", "cell": {"a": 6.339, "b": 12.79, "c": 10.196, "beta": 103.74}, "sites": [["N", "2a", 0.0595, 0, 0.133], ["N", "2a", 0.3096, 0.0349, 0.3704], ["H", "2a", 0.0219, 0.7593, 0.0252], ["H", "2a", 0.0602, 0.3227, 0.2606], ["H", "2a", 0.0935, 0.1897, 0.4679], ["H", "2a", 0.1373, 0.9391, 0.9004], ["H", "2a", 0.144, 0.162, 0.622], ["H", "2a", 0.1587, 0.5248, 0.0437], ["H", "2a", 0.1894, 0.4269, 0.2584], ["H", "2a", 0.1929, 0.2745, 0.576], ["H", "2a", 0.2011, 0.7622, 0.9425], ["H", "2a", 0.2349, 0.8241, 0.0786], ["H", "2a", 0.2529, 0.3264, 0.1887], ["H", "2a", 0.2655, 0.0068, 0.6621], ["H", "2a", 0.2764, 0.6741, 0.3352], ["H", "2a", 0.2895, 0.3372, 0.9718], ["H", "2a", 0.3877, 0.9123, 0.6135], ["H", "2a", 0.4021, 0.4451, 0.9571], ["H", "2a", 0.4243, 0.5291, 0.4733], ["H", "2a", 0.4249, 0.7627, 0.3002], ["H", "2a", 0.447, 0.6479, 0.2511], ["H", "2a", 0.4555, 0.2076, 0.4769], ["Pd", "2a", 0.3447, 0.08, 0.1867], ["C", "2a", 0.0034, 0.4618, 0.7672], ["C", "2a", 0.023, 0.8963, 0.9234], ["C", "2a", 0.0929, 0.4641, 0.9909], ["C", "2a", 0.1299, 0.8019, 0.9993], ["C", "2a", 0.1344, 0.3652, 0.2083], ["C", "2a", 0.1376, 0.9817, 0.3666], ["C", "2a", 0.1913, 0.2015, 0.5542], ["C", "2a", 0.2656, 0.4073, 0.9349], ["C", "2a", 0.3011, 0.9742, 0.5842], ["C", "2a", 0.4147, 0.1675, 0.549], ["C", "2a", 0.4183, 0.6901, 0.3228], ["C", "2a", 0.4239, 0.0512, 0.5128], ["O", "2a", 0.1017, 0.9473, 0.4814], ["O", "2a", 0.1781, 0.4037, 0.7879], ["Cl", "2a", 0.3299, 0.6592, 0.7277], ["Cl", "2a", 0.3535, 0.1232, 0.9716]]}}, "measured": ["Measured at 301 K: a = 6.339 Å, b = 12.790 Å, c = 10.196 Å and β = 103.74° (Acta Crystallographica E, 2004; COD 2204787). The relaxed volume is 6.8% smaller. In the measured cell, the relaxed fractional coordinates put the farthest atom 0.45 Å from its measured place."], "notes_on_the_results": {"notes": ["DFT reaches this structure both by itself and after a learned potential has taken the relaxation's first steps. No distortion of lower symmetry was looked for, except any that an order of spins or orbitals brings, so the crystal may be unstable against one.", "Its volume ends 7% smaller than in the measured structure from which it began. The calculation leaves out thermal and zero-point expansion.", "The strongest bonds, judged by their lengths, form separate PdC₁₂O₂N₂H₂₀Cl₂ groups, and the shortest contact between those is H–H at 2.22 Å. Between atoms other than H it is C–Cl at 3.21 Å.", "No moments survive from a start with parallel spins.", "The band gap is direct, at the zone-boundary point k = (0.5, 0, −0.5). The valence bands are as high at the zone-boundary point k = (0.5, 0, 0), to within 0.01 eV. Here k is in the reciprocal axes of the conventional cell."]}, "run_times": {"relaxation_and_ground_state": ["The learned potential PET-MAD, first guess at the structure, which DFT may not use (78 atoms): 30 s on 4 vCPUs (Intel Xeon).", "r²SCAN+rVV10 single point, 2 runs (78 atoms, 12 k-points, spin-polarised): 18 to 36 s each on 16 vCPUs.", "r²SCAN+rVV10 relaxation, 4 runs (78 atoms): from 23 s (12 k-points, 5 steps) to 2.6 min (12 k-points, 12 steps) on 16 vCPUs, summing to 4.4 min.", "r²SCAN+rVV10 single point with band energies, 3 runs (78 atoms, 12 k-points): from 18 s (bands at 20 k-points) to 60 s (bands at 49 k-points) on 16 vCPUs, summing to 1.8 min.", "Together these used 1.9 vCPU-hours."]}}